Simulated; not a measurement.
{"formula": "Ca2Bi2O5", "space_group": "P-1", "property": "surface energy and band edges", "of": {"face": "(0 1 -1)", "terminations": ["Bi, with BiO2 at 1.36 Å, BiO2 (out of BiO3) at 1.63 Å and BiO at 2.12 Å beneath it as cut", "O (out of BiO3), with Bi at 0.96 Å, Ca at 1.23 Å, Ca at 1.39 Å and BiO2 at 2.32 Å beneath it as cut"]}, "method": {"name": "r²SCAN on a slab", "program": "dft"}, "notes": ["The cut isn't flat, but goes round some atoms.", "The slab's two sides differ, so its energy and stress are their means, and any pair of numbers is in the order of the terminations.", "The slab is bare and stoichiometric. A learned potential (PET-OMat) chose its cut.", "The values leave out spin–orbit coupling."], "caution": "Some of these results are doubtful; see the notes after them.", "structure": {"cell": {"a": 10.112, "b": 10.165, "c": 10.524, "alpha": 107.45, "beta": 116.87, "gamma": 93.32}, "sites": [["Ca", "2i", 0.0232, 0.4407, 0.3368], ["Ca", "2i", 0.071, 0.6709, 0.161], ["Ca", "2i", 0.1552, 0.9101, 0.9771], ["Ca", "2i", 0.2992, 0.2841, 0.1855], ["Ca", "2i", 0.3947, 0.653, 0.4848], ["Ca", "2i", 0.3993, 0.8426, 0.8538], ["Bi", "2i", 0.0727, 0.8116, 0.5341], ["Bi", "2i", 0.189, 0.0734, 0.3326], ["Bi", "2i", 0.2507, 0.1655, 0.8215], ["Bi", "2i", 0.2926, 0.5572, 0.0138], ["Bi", "2i", 0.3484, 0.4248, 0.6478], ["Bi", "2i", 0.4793, 0.9305, 0.3051], ["O", "2i", 0.0248, 0.0636, 0.7223], ["O", "2i", 0.0722, 0.5858, 0.9231], ["O", "2i", 0.1029, 0.1203, 0.1382], ["O", "2i", 0.12, 0.4239, 0.5786], ["O", "2i", 0.1362, 0.769, 0.7366], ["O", "2i", 0.152, 0.6708, 0.4081], ["O", "2i", 0.1949, 0.3403, 0.9668], ["O", "2i", 0.2228, 0.8829, 0.22], ["O", "2i", 0.3015, 0.959, 0.6773], ["O", "2i", 0.3254, 0.4049, 0.4339], ["O", "2i", 0.3315, 0.0897, 0.9968], ["O", "2i", 0.3251, 0.606, 0.232], ["O", "2i", 0.3991, 0.8324, 0.0724], ["O", "2i", 0.4286, 0.1331, 0.3409], ["O", "2i", 0.441, 0.638, 0.7257]], "relaxed_in": "r²SCAN", "starting_structure": "a calculated one from the Materials Project", "slab": {"atoms": 162, "thickness_A": 24.1, "surface_cell": {"a": 10.11, "b": 12.0, "gamma": 113.4}}}, "values": {"mean_surface_energy_J_per_m2": null, "ionisation_energy_eV": null, "electron_affinity_eV": null}, "ground_state": {"method": "r²SCAN", "program": "dft", "energy_above_hull_meV_per_atom": 7, "magnetic_order": "none"}, "notes_on_the_results": {"notes": ["As cut, the slab has an electric field inside, from a polar cut or from charge that passes between its sides, and it wasn't relaxed. Another termination of this face needn't have one. Such a field tilts a slab's levels, and makes its energy depend on its thickness. So its figures are unreliable, and none is given as a value.", "The cut breaks 4.5 Ca–O (2.31 to 2.52 Å) and 0.9 Bi–O (2.07 Å) bonds per nm², besides 1.8 Bi–O (2.72 Å) and 1.8 Ca–O (3.02 to 3.16 Å) contacts, for the two new faces together.", "The remaining notes are on the crystal's structure and ground state.", "Learned potentials relaxed some other structures of this formula and put them higher, and DFT didn't calculate them, so one may still be lower.", "Without spin–orbit coupling, a wide gap in r²SCAN of an oxide of Bi is typically within about 10% of the measured edge of absorption."], "on_the_method": {"known_error": "None applies, since it gives no value."}}, "run_times": {"this_property": ["The learned potential PET-OMat, first guess at the structure, which DFT may not use (54 atoms): 16 s on 4 vCPUs (AMD EPYC).", "The learned potential PET-OMat, screening and relaxations of candidate slabs, 4 runs: from 2.5 min (at most 128 atoms, 1 face) to 13 min (at most 128 atoms, 11 faces) on 16 vCPUs (AMD EPYC), summing to 26 min.", "r²SCAN single point, 16 runs: from 13 s (54 atoms, 12 k-points) to 16 min (162 atoms, 36 k-points, cell with vacuum) on 16 vCPUs (AMD EPYC), summing to 39 min.", "r²SCAN relaxation in a fixed cell, 6 runs (4 k-points, cell with vacuum): from 90 s (108 atoms, 6 steps) to 5.2 min (162 atoms, 10 steps) on 16 vCPUs (AMD EPYC), summing to 17 min.", "r²SCAN single point with band energies, 5 runs: from 19 s (54 atoms, 8 k-points, bands at 1 k-point) to 7.1 min (162 atoms, 4 k-points, bands at 14 k-points, cell with vacuum) on 16 vCPUs (AMD EPYC), summing to 16 min.", "HSE06 single point with band energies (54 atoms, 8 k-points, bands at 2 k-points): 52 s on 32 vCPUs (AMD EPYC).", "HSE06 single point, 2 runs (108 atoms, 4 k-points, cell with vacuum): 2.1 to 2.7 h each on 32 vCPUs (Intel Xeon).", "Together these used 182 vCPU-hours.", "These runs were for 6 cuts of its faces together."]}}